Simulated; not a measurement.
{"film": "Al3Ti", "face": "Al₃Ti(110)", "precursor": "TiF4", "co_reactants": ["Al(N(CH3)2)3", "H2"], "about": "A calculated cycle of thermal atomic layer deposition (ALD), in growth on one face of the film itself, so it says nothing of nucleation on another material. Its values are calculated, and use a measurement only where they say so. The precursor and the process may never have been tried, and volatility wasn't calculated. * marks an adsorbed species, (g) a gas and (s) a solid. Formulas show which atoms are joined, and no multiple bonds.", "caveat": "In rev-vdW-DF2's tests of this slab with Cl, CO and an adatom, a finer k-mesh than the energies' moved an energy of adsorption by up to 0.03 eV (1.9%), a wider cell (where the site was the same) by 0.007 eV (0.5%), and more held layers by 0.07 eV (4.5%), where the percentages are of those energies' mean size.", "series": ["Thermal ALD on Al₃Ti(110) with Al(N(CH3)2)3 and then H2, in which the metal's precursor changes", "Thermal ALD on Al₃Ti(110) from TiF4, in which the co-reactant changes", "Thermal ALD from TiF4 and Al(N(CH3)2)3 and then H2, in which the film or its face changes"], "conditions": "TiF4 at 10 Pa for 2 s, then Al(N(CH3)2)3 at 100 Pa for 10 s, then H2 at 100 Pa for 10 s, each followed by 5 s in vacuum. Single Al(N(CH3)2)3 units are in equilibrium with larger molecules, which are taken to land as such units with no barrier.", "method": {"slab": "The slab was cut from the crystal at rev-vdW-DF2's lattice (a = 3.833, c = 8.610 Å), and is 8.1 Å thick, with its lowest 57% of atoms held and Al outermost. In rev-vdW-DF2 it had the lowest surface energy of 23 endings of 9 low-index faces that aren't polar, each in its smallest cell, at chemical potentials midway between those of the film's equilibria with its two neighbouring solids.", "dft": "Plane-wave PAW DFT in our DFT code. Each adsorbed fragment and each step was calculated alone on a slab about 11 to 14 Å wide. Learned potentials proposed poses and paths, and rev-vdW-DF2 gave the structures and the adsorbates' harmonic vibrations. r²SCAN+rVV10, optB88-vdW and RPBE are single points on those. optB88-vdW is close kin to rev-vdW-DF2, so their agreement shows little. RPBE has no dispersion, and can leave a molecule unbound on those structures, which acts as a false barrier to its landing, so its kinetics means little for bulky precursors.", "network": "The steps were listed by rule: the loss of each ligand, the scissions of small fragments, chosen transfers of H and of ligands, and the ways to volatile products. A step outside that list may be faster. A metal complex or silane that any of our cycles doses is taken only in the pose in which it lands, even where a step makes it on the face. Some have a form that is lower by 0.2 to about 2 eV, so such a step can be far too slow. A larger ligand breaks down only by the one or two routes that a rough search with the learned potential PET-MAD found easiest, and takes H in one order. That choice matters: for one Ru precursor, adding other cycles' carbon fragments cut the growth 7 to 600 times, and the precursor's own deposition thousands of times. The co-reactant by itself runs on all this cycle's steps, which depend on the precursor's ligands, so its own deposit, and whether growth counts as self-limited, can differ greatly between cycles on one face.", "rates": "Harmonic transition-state theory, on the adsorbates' own modes less a saddle's lowest, with those under 50 cm⁻¹ raised to that, and ideal gases with their full entropy. There's no tunnelling, and equivalent paths count once. Diffusion and a molecule's landing in its adsorbed state are assumed to have no barrier. An atom joins or leaves a solid, with no barrier, as a bare adatom. On a flat face a lone one usually lies well above the solid, so the last ligand may leave more easily at a real step or island. A metal atom can also do so with one of the face's O, as at a kink, and in a further run with one halogen. Either can give etching, which may or may not be real. Where DFT's layers of a compound film's own elements, or of Al or Zn, gather into islands, atoms also pass straight between those and the solids, which can speed etching as well as growth, though a step's values are a lone adatom's. Other atoms first have to leave theirs.", "simulation": "Our own mean-field rate equations, with 15 sites a nm² and nothing fitted to measurements, ran from the clean face for up to 100 cycles. Residues can go on building up for thousands, so even a growth that isn't marked as still changing may later fall, or stop. By-products never return, one with a metal, Si or B but no C or H leaves no faster than its vapour pressure in that functional allows (where it isn't also a reactant, and the calculated solids and 100 Pa of O2 can make it up; RPBE's is often many powers of ten above the others', and can give false etching), and the face keeps its structure. In a cycle, residues stay on top and block the face, and a solid that their chemical potentials favour is only noted. The precursor was also run by itself, on the steps that all its cycles on this face share, and once more with its metal's carbides, nitrides, oxides and phosphides free to grow and one atomic layer of the film within reach. Any carbon of its own can also become graphite, with no barrier, in a third such run, and in no other. In those three its own O, and its N except on a nitride, are crowded as its other fragments are. No other solid has a surface of its own, so the model can miss the growth of an oxide that ends a real window. The cycles ended sooner only where they repeated exactly, or were very slow to integrate. Any others are marked as still changing if their deposit varied by over 5% plus 0.005 atoms a nm² in the last 30, unless they swing. A swing's mean can depend on the time steps. The metal and each calculated compound of the film's two elements can grow, with no barrier to nucleation or to mixing, though a bare metal atom reaches a compound only through its pure solid, and one atomic layer of the earlier film can react in each cycle, or in the whole of a reactant's run by itself. Many windows rest on that depth. Bare foreign adatoms that are under 1e-20 a site name no solid, unless the face also holds islands of them, or bare carbon chains.", "crowding": "A fragment's binding weakens as in DFT's layers of it, or of one with the same two or more atoms other than H, and steeply beyond the densest, which a small cell can make too sharp for a large ligand. Any other, and NH3, is raised by the layer's spreading pressure times its van der Waals footprint, and if it's volatile by at most its binding. Any attraction in DFT's layers is left out, unless single atoms gather into islands. A gas with a calculated vapour pressure counts as volatile above 1e-4 Pa, a sharp switch that can itself start or stop the growth. Only this cycle's own layers lend their curves, so another cycle on this face may crowd the same fragment differently. A molecule that may lie on top of the layer takes almost no room, so one that evaporates slowly can pile up past a layer. A metal complex's saddle is raised as its reactants are, and any other by the mean of its two sides. There are no hydrogen bonds between unlike species, so NH3 and H2O are hindered too much. In 5678 of our rev-vdW-DF2 calculations of a fragment or a saddle in a layer of another, made after this rule was chosen, the mean rise was 0.52 eV, and 0.80 eV by this rule, whose mean error was 0.50 eV (77% of the rises' mean size). 40% of those layers were of O, CO, Cl or F, and 75% on pure metals. A full layer can jam, since a step's products need their whole size in it, which can give a false lack of growth. Growth can be very sensitive to those sizes: making one residue 7% smaller cut one cycle's a hundredfold, and giving fragments that differ only in H their own sizes, in place of one, moved some onsets by over 200 K, in several functionals alike. The model also assumes that H crowds only H, that bare metal atoms crowd only each other, that a co-reactant's own O, N, halogen, Si, B, Al or Zn species crowd only each other (but for O beside a halide or oxide precursor), and that all the rest crowd each other. In DFT's layers those groups do crowd each other. The assumption stands in for a real layer's defects and for reactions on top of it, so the groups' amounts can add up to more than a real face holds. One further run has a single group. Where a layer was calculated in two cells, and its lone fragment binds more strongly in the wider one than in the narrower, that gain is left out, as is any smaller repulsion."}, "checks_against_measurements": ["This model missed our pass mark against published processes (70% of each outcome right, and temperatures within 50 K, better than guessing their median and 75% in order). So did an earlier version, whose cases guided its changes. It ran at its own doses, on flat faces, and is fitted to no case, but wasn't built blind to any. Growth counted, self-limited or not, at any temperature that the paper tried, unless one foreign solid stayed favoured. The figures are rev-vdW-DF2's. Its new cases are too few for a pass. Of 6 processes that grew the metal, it grew it in 3, but all of those are just old cases with one more dose. In 6 that grew an oxide or a nitride, it grew no metal, but nothing else either. For 7 precursors, its temperatures of decomposition were a mean 219 K from the published ones (42% of the absolute temperature; +162 K with its sign), or 120 K (23%; +40 K) if their carbon can become graphite, against 85 K for guessing their median. Many of the published ones are only upper bounds, and one is disputed. On the old cases, which are no test of the changes, it grew the metal in 19 of the 24 that did (RPBE in 4, and rev-vdW-DF2 in 2 if every adsorbate crowds every other), and wrongly in 3 of the 11 that didn't. It was off by 78 K (16%; +58 K) in 18 lowest reported temperatures of growth, against 47 K for guessing, and by 267 K (50%; +255 K) in 8 of decomposition, or 126 K (24%; +37 K) with graphite, against 86 K. Temperatures outside 50 to 650 °C count as those ends, and without graphite 9 of the 15 precursors didn't decompose below 650 °C. Most of the processes that grew the metal burn the ligands of Ru, Rh or Ir, and none confirms the model's growth from a chloride, or of a silicide or an aluminide.", "Against the tabulated enthalpies of 26 whole reactions of 12 precursors (halides, carbonyls and RuO₄), for each molecule of precursor, the mean absolute error was 1.57 eV (47% of the mean size) in rev-vdW-DF2, 1.59 (47%) in r²SCAN+rVV10, 1.94 (57%) in optB88-vdW and 1.76 (52%) in RPBE. Every one was too far uphill in every method, so the methods' spread doesn't show this error. VASP repeated three of them in all but RPBE, and was a further 0.05 to 0.36 eV uphill (2% to 13% of the error). In rev-vdW-DF2, 93 differences between them of over 0.3 eV (5.1 on average) were 15% off, and 95% had the right sign. So rev-vdW-DF2 missed our pass mark (0.5 eV and 15%). For 3 that burn two precursors' ligands, the mean absolute error was 5.53 eV (8.9% of the mean size) in rev-vdW-DF2, 4.46 (7.1%) in r²SCAN+rVV10, 5.67 (9.1%) in optB88-vdW and 4.88 (7.8%) in RPBE. So rev-vdW-DF2 missed our pass mark (the same).", "Against 15 barriers of small molecules on Ru, Rh, Ir and NiAl, derived from measurements (three are those of functionals that match molecular beams, one of them RPBE), the mean absolute error was 0.41 eV (46% of the mean size) in rev-vdW-DF2, 0.50 (55%) in r²SCAN+rVV10, 0.35 (39%) in optB88-vdW and 0.16 (18%) in RPBE. On average rev-vdW-DF2 put the 7 from the gas 0.56 eV (77%) too low, the 5 splittings on the surface 0.29 eV (31%) too low and the 3 recombinations 0.28 eV (22%) too high. In rev-vdW-DF2, 29 differences between them of over 0.2 eV (0.87 on average) were 58% off, and 86% had the right sign. So rev-vdW-DF2 missed our pass mark (0.2 eV and 25%, with differences under 50% off and 85% right in sign). RPBE met it. Trends between faces are barely tested. No measured case had a halogen, a precursor or a large ligand, or was on Mo or a silicide.", "Against 9 binding energies of H, O and small molecules on Ru, Rh and Ir, derived from measurements, the mean absolute error was 0.33 eV (29% of the mean size) in rev-vdW-DF2, 0.49 (43%) in r²SCAN+rVV10, 0.33 (29%) in optB88-vdW and 0.29 (25%) in RPBE. In rev-vdW-DF2, all of them were too strong. RPBE's error is mostly that of NH₃ and two alkanes, which it binds too weakly or not at all. In rev-vdW-DF2, 7 differences between them of over 0.2 eV (0.61 on average) were 25% off, and 100% had the right sign. So rev-vdW-DF2 missed our pass mark (0.2 eV and 25%, with differences under 50% off and 85% right in sign). Trends between faces are barely tested. No measured case had a halogen, a precursor or a large ligand, or was on Mo or a compound."], "this_network": {"fragments": 67, "steps": {"with a saddle": 108, "with an estimated top": 1, "dropped, since a fragment of theirs falls apart by itself": 1}, "layers": 16}, "how_steps_are_given": "Each functional's list is the reaction energy and the barrier (electronic, in eV), and log10 of the rate constant per second at 200, 300 and 400 °C. All are for the bare face, and count from reactants that lie apart, so crowding changes them. A rate is the constant times each reactant's coverage, and a landing's is for one site at its dose's pressure. The bonds and the prefactor are rev-vdW-DF2's, and the prefactor goes with the electronic barrier at 300 °C. The lists of fastest steps rank only scissions, chosen transfers and desorption, and not additions or most other reverse steps, which may be faster.", "cycle": {"simulation": "rev-vdW-DF2's at 400 °C", "outcome": "etching, with solid TiN favoured; a dose converts or removes nearly all of the main solid within reach, so the amounts may depend on that assumed depth", "route": "A closed route for one unit of film, which doesn't run at any useful rate. It's pieced together from the commonest steps in any of that simulation's cycles, with a preference for taking up a co-reactant and for ordinary by-products. On balance this route takes up no H2.", "net": {"reaction": "7/2 [Al(N(CH3)2)3]2(g) + TiF4(g) → Al3Ti(s) + 4 AlF(g) + 21 CH3NCH2(g) + 21/2 H2(g)", "electronic energy, and free energy at 200, 300 and 400 °C with each gas at 1 bar, in eV": {"rev-vdW-DF2": [41.38, 14.06, 9.23, 4.39], "r²SCAN+rVV10": [46.64, 19.32, 14.49, 9.65], "optB88-vdW": [42.5, 15.18, 10.35, 5.51], "RPBE": [31.84, 4.53, -0.3, -5.15]}, "agreement": "The functionals disagree on the sign at 300 °C, where they differ by up to 14.79 eV, or 172% of its mean size.", "by_other_methods": {"about": "Enthalpy at 298 K, partly from measurement. The gases and the solid's free atoms are in each method, in Gaussians, with rev-vdW-DF2's vibrations. The atoms condense by their elements' measured enthalpies of sublimation (CRC Handbook, 2000), and a compound forms from its elements in rev-vdW-DF2. It has no spin–orbit coupling, whose lowering of a heavy atom would put deposition further downhill. No rate or simulation uses it. Against the tabulated enthalpies of 12 reductions of gaseous halides and oxides by H₂, the mean absolute error was 0.46 eV (20% of the mean size) in ωB97M-V, 0.55 (23%) in ωB97M(2) and 0.35 (15%) in CCSD(T). So ωB97M-V missed our pass mark (0.5 eV and 15%). On the 26 reactions by which the slabs' methods were checked, the mean absolute error was 0.72 eV (21% of the mean size) in ωB97M-V, 0.85 (25%) in ωB97M(2) and 0.32 (9.4%) in CCSD(T). On the 3 that burn ligands, the mean absolute error was 1.68 eV (2.7% of the mean size) in ωB97M-V, 1.68 (2.7%) in ωB97M(2) and 0.32 (2.1%) in CCSD(T) (on the 1 that gave a value). No scored case had Rh or Ir.", "enthalpy_at_25_°C_eV": {"ωB97M-V": 40.39, "ωB97M(2)": 40.28}}}, "doses": [{"dose": "TiF4", "sum": "5/2 Al3Ti(s) + TiF4(g) → 7/2 TiAl(s) + 4 AlF(g)", "steps": [{"step": "TiF4(g) → TiF4*", "rev-vdW-DF2": [-2.34, 0.0, 3.9, 3.8, 3.8], "r²SCAN+rVV10": [-2.68, 0.0, 3.9, 3.8, 3.8], "optB88-vdW": [-2.48, 0.0, 3.9, 3.8, 3.8], "RPBE": [-1.24, 0.0, 3.9, 3.8, 3.8]}, {"step": "1/2 Al3Ti(s) → 1/2 TiAl(s) + Al*", "times": "5", "reaction_energy_eV": {"rev-vdW-DF2": 0.42, "r²SCAN+rVV10": 0.49, "optB88-vdW": 0.39, "RPBE": 0.41}}, {"step": "TiF4* + Al* → TiF3* + AlF*", "note": "Its top is the highest of several saddles.", "rev-vdW-DF2": [0.52, 0.89, 3.5, 5.2, 6.3], "r²SCAN+rVV10": [0.44, 0.82, 4.3, 5.9, 6.9], "optB88-vdW": [0.53, 0.89, 3.5, 5.2, 6.4], "RPBE": [0.37, 0.87, 3.7, 5.4, 6.5], "bonds_at_the_saddle": "Ti–F 2.90 Å, F–Al 1.71 Å", "log10_prefactor": 13.0}, {"step": "TiF3* → TiF2* + F*", "rev-vdW-DF2": [0.44, 0.66, 6.2, 7.4, 8.3], "r²SCAN+rVV10": [0.63, 0.77, 5.0, 6.4, 7.4], "optB88-vdW": [0.45, 0.66, 6.2, 7.4, 8.3], "RPBE": [0.4, 0.58, 7.1, 8.1, 8.9], "bonds_at_the_saddle": "Ti–F 3.12 Å", "log10_prefactor": 13.2}, {"step": "TiF2* → TiF* + F*", "rev-vdW-DF2": [0.7, 1.07, 2.4, 4.4, 5.8], "r²SCAN+rVV10": [0.54, 0.98, 3.4, 5.2, 6.5], "optB88-vdW": [0.72, 1.08, 2.3, 4.3, 5.7], "RPBE": [0.44, 0.76, 5.7, 7.2, 8.2], "bonds_at_the_saddle": "Ti–F 3.34 Å", "log10_prefactor": 13.9}, {"step": "TiF* → Ti* + F*", "rev-vdW-DF2": [0.85, 1.05, 1.2, 3.1, 4.5], "r²SCAN+rVV10": [0.92, 1.16, 0.0, 2.1, 3.6], "optB88-vdW": [0.81, 1.01, 1.6, 3.5, 4.8], "RPBE": [1.05, 1.22, -0.7, 1.6, 3.2], "bonds_at_the_saddle": "Ti–F 3.08 Å", "log10_prefactor": 12.3}, {"step": "Al* + F* → AlF*", "times": "3", "rev-vdW-DF2": [-0.33, 0.38, 8.9, 9.6, 10.1], "r²SCAN+rVV10": [-0.36, 0.51, 7.5, 8.5, 9.1], "optB88-vdW": [-0.32, 0.37, 9.0, 9.7, 10.2], "RPBE": [-0.38, 0.36, 9.1, 9.8, 10.2], "bonds_at_the_saddle": "Al–F 2.52 Å", "log10_prefactor": 12.9}, {"step": "AlF* → AlF(g)", "times": "4", "rev-vdW-DF2": [1.86, 1.86, -3.6, -0.4, 1.9], "r²SCAN+rVV10": [2.33, 2.33, -8.6, -4.5, -1.6], "optB88-vdW": [1.77, 1.77, -2.7, 0.4, 2.6], "RPBE": [1.65, 1.65, -1.4, 1.5, 3.5], "log10_prefactor": 16.0}, {"step": "Ti* → Ti(s)", "reaction_energy_eV": {"rev-vdW-DF2": -0.8, "r²SCAN+rVV10": -0.58, "optB88-vdW": -0.79, "RPBE": -0.67}}, {"step": "Ti(s) + Al* → TiAl(s)", "reaction_energy_eV": {"rev-vdW-DF2": -0.86, "r²SCAN+rVV10": -0.98, "optB88-vdW": -0.83, "RPBE": -0.83}}]}, {"dose": "Al(N(CH3)2)3", "sum": "7/2 TiAl(s) + 7/2 [Al(N(CH3)2)3]2(g) → 7/2 Al3Ti(s) + 21 CH3NCH2(g) + 21/2 H2(g)", "steps": [{"step": "[Al(N(CH3)2)3]2(g) → 2 Al(N(CH3)2)3*", "times": "7/2", "rev-vdW-DF2": [-3.46, 0.0, 4.7, 4.6, 4.3], "r²SCAN+rVV10": [-3.59, 0.0, 4.7, 4.6, 4.5], "optB88-vdW": [-3.37, 0.0, 4.7, 4.6, 4.5], "RPBE": [-1.0, 0.0, -0.3, -1.9, -4.0]}, {"step": "Al(N(CH3)2)3* → Al(N(CH3)2)2* + N(CH3)2*", "times": "7", "rev-vdW-DF2": [-0.44, 0.67, 6.0, 7.2, 8.1], "r²SCAN+rVV10": [-0.44, 0.78, 4.8, 6.3, 7.3], "optB88-vdW": [-0.38, 0.69, 5.8, 7.1, 8.0], "RPBE": [-0.58, 0.65, 6.3, 7.4, 8.3], "bonds_at_the_saddle": "Al–N 3.37 Å", "log10_prefactor": 13.1}, {"step": "Al(N(CH3)2)2* → Al(N(CH3)2)* + N(CH3)2*", "times": "7", "rev-vdW-DF2": [0.6, 1.16, 1.7, 3.9, 5.4], "r²SCAN+rVV10": [0.65, 1.28, 0.4, 2.8, 4.4], "optB88-vdW": [0.63, 1.17, 1.7, 3.8, 5.3], "RPBE": [0.62, 1.12, 2.2, 4.2, 5.7], "bonds_at_the_saddle": "Al–N 3.14 Å", "log10_prefactor": 14.1}, {"step": "Al(N(CH3)2)* → Al* + N(CH3)2*", "times": "7", "rev-vdW-DF2": [-0.17, 0.66, 6.7, 7.9, 8.8], "r²SCAN+rVV10": [-0.17, 0.79, 5.4, 6.8, 7.8], "optB88-vdW": [-0.19, 0.63, 7.1, 8.2, 9.0], "RPBE": [-0.2, 0.54, 8.0, 9.0, 9.7], "bonds_at_the_saddle": "Al–N 3.10 Å", "log10_prefactor": 13.7}, {"step": "N(CH3)2* → CH3NCH2* + H*", "times": "21", "rev-vdW-DF2": [0.84, 1.24, 1.4, 3.4, 4.8], "r²SCAN+rVV10": [0.94, 1.33, 0.4, 2.6, 4.1], "optB88-vdW": [0.82, 1.31, 0.6, 2.8, 4.3], "RPBE": [1.16, 1.48, -1.1, 1.3, 3.1], "bonds_at_the_saddle": "C–H 1.60 Å", "log10_prefactor": 14.3}, {"step": "CH3NCH2* → CH3NCH2(g)", "times": "21", "rev-vdW-DF2": [1.36, 1.36, 4.2, 6.6, 8.2], "r²SCAN+rVV10": [1.42, 1.42, 3.6, 6.1, 7.8], "optB88-vdW": [1.43, 1.43, 3.5, 6.0, 7.8], "RPBE": [0.39, 0.39, 13.0, 13.1, 13.1], "log10_prefactor": 18.6}, {"step": "TiAl(s) + Al* → TiAl2(s)", "times": "7/2", "reaction_energy_eV": {"rev-vdW-DF2": -0.52, "r²SCAN+rVV10": -0.6, "optB88-vdW": -0.49, "RPBE": -0.5}}, {"step": "TiAl2(s) + Al* → Al3Ti(s)", "times": "7/2", "reaction_energy_eV": {"rev-vdW-DF2": -0.32, "r²SCAN+rVV10": -0.39, "optB88-vdW": -0.29, "RPBE": -0.32}}, {"step": "2 H* → H2*", "times": "21/2", "note": "Its top is the highest of several saddles.", "rev-vdW-DF2": [0.25, 0.7, 6.2, 7.6, 8.6], "r²SCAN+rVV10": [0.32, 0.78, 5.4, 7.0, 8.1], "optB88-vdW": [0.21, 0.68, 6.4, 7.8, 8.8], "RPBE": [-0.02, 0.54, 7.9, 9.1, 9.9], "bonds_at_the_saddle": "H–H 0.78 Å", "log10_prefactor": 13.8}, {"step": "H2* → H2(g)", "times": "21/2", "rev-vdW-DF2": [0.05, 0.05, 11.3, 11.2, 11.1], "r²SCAN+rVV10": [0.05, 0.05, 11.3, 11.2, 11.2], "optB88-vdW": [0.06, 0.06, 11.1, 11.1, 11.0], "RPBE": [-0.01, 0.0, 11.9, 11.8, 11.6], "log10_prefactor": 11.7}]}]}, "competing_reactions": {"fastest_steps_of_each_reactant_and_ligand": {"TiF4*": [{"step": "Al(N(CH3)2)2* + TiF4* → Al(N(CH3)2)2F* + TiF3*", "rev-vdW-DF2": [0.38, 0.55, 7.0, 8.0, 8.7], "r²SCAN+rVV10": [0.26, 0.59, 6.5, 7.7, 8.4], "optB88-vdW": [0.35, 0.52, 7.3, 8.3, 9.0], "RPBE": [0.39, 0.66, 5.8, 7.1, 7.9], "bonds_at_the_saddle": "Ti–F 2.60 Å, Al–F 2.20 Å", "log10_prefactor": 12.8}, {"step": "TiF4* + Al* → TiF3* + AlF*", "values": "as above"}, {"step": "TiF4* → TiF3* + F*", "rev-vdW-DF2": [0.85, 1.02, 2.7, 4.6, 5.9], "r²SCAN+rVV10": [0.8, 1.17, 1.1, 3.3, 4.8], "optB88-vdW": [0.85, 1.03, 2.6, 4.5, 5.9], "RPBE": [0.75, 0.93, 3.6, 5.4, 6.6], "bonds_at_the_saddle": "Ti–F 3.08 Å", "log10_prefactor": 13.6}, {"step": "TiF4* → TiF4(g)", "rev-vdW-DF2": [2.34, 2.34, -6.6, -2.4, 0.5], "r²SCAN+rVV10": [2.68, 2.68, -10.3, -5.5, -2.1], "optB88-vdW": [2.48, 2.48, -8.1, -3.7, -0.6], "RPBE": [1.24, 1.24, 5.1, 7.2, 8.7], "log10_prefactor": 18.1}], "Al(N(CH3)2)3*": [{"step": "Al(N(CH3)2)3* → Al(N(CH3)2)2* + N(CH3)2*", "values": "as above"}, {"step": "Al(N(CH3)2)3* + TiF4* → Al(N(CH3)2)3F* + TiF3*", "note": "Its top isn't a converged saddle, but is held where a learned potential's was.", "rev-vdW-DF2": [0.83, 1.37, -1.1, 1.5, 3.3], "r²SCAN+rVV10": [0.81, 1.48, -2.2, 0.5, 2.5], "optB88-vdW": [0.75, 1.31, -0.5, 2.0, 3.7], "RPBE": [0.9, 1.38, -1.2, 1.3, 3.2], "log10_prefactor": 13.5}, {"step": "Al(N(CH3)2)3* → Al(N(CH3)2)3(g)", "rev-vdW-DF2": [2.68, 2.68, -8.0, -3.2, 0.2], "r²SCAN+rVV10": [2.85, 2.85, -9.8, -4.7, -1.1], "optB88-vdW": [2.7, 2.7, -8.3, -3.4, 0.0], "RPBE": [0.92, 0.92, 10.7, 12.2, 13.1], "log10_prefactor": 20.4}], "H2*": [{"step": "H2* → H2(g)", "values": "as above"}, {"step": "H2* → 2 H*", "note": "Its top is the highest of several saddles.", "rev-vdW-DF2": [-0.25, 0.45, 5.3, 6.2, 6.7], "r²SCAN+rVV10": [-0.32, 0.46, 5.3, 6.2, 6.7], "optB88-vdW": [-0.21, 0.47, 5.2, 6.0, 6.6], "RPBE": [0.02, 0.55, 4.3, 5.3, 6.0], "bonds_at_the_saddle": "H–H 0.78 Å", "log10_prefactor": 10.2}, {"step": "H2* + F* → HF* + H*", "note": "Its top is the highest of several saddles.", "rev-vdW-DF2": [1.14, 1.26, -3.8, -1.6, 0.0], "r²SCAN+rVV10": [1.17, 1.25, -3.8, -1.6, 0.0], "optB88-vdW": [1.26, 1.38, -5.2, -2.7, -1.0], "RPBE": [1.11, 1.35, -4.8, -2.4, -0.7], "bonds_at_the_saddle": "H–H 1.37 Å, H–F 1.02 Å", "log10_prefactor": 9.4}], "N(CH3)2*": [{"step": "N(CH3)2* → CH3NCH2* + H*", "values": "as above"}]}, "the_precursor_alone": {"about": "One dose and purge of the precursor on the clean face at 400 °C, in rev-vdW-DF2's simulation.", "gases_given_off_less_taken_up_per_nm2": {"TiF3(g)": 15, "TiF4(g)": -13, "AlF(g)": 7.3, "AlF3(g)": 0.24}, "left_on_each_nm2": {}, "one_of_its_routes": "1/6 Al3Ti(s) + TiF4(g) → 7/6 TiF3(g) + 1/2 AlF(g)", "steps": [{"step": "TiF4(g) → TiF4*", "values": "as above"}, {"step": "TiF4* → TiF3* + F*", "values": "as above"}, {"step": "TiF3* → TiF3(g)", "times": "7/6", "rev-vdW-DF2": [2.49, 2.49, -7.6, -3.1, 0.0], "r²SCAN+rVV10": [2.77, 2.77, -10.6, -5.6, -2.1], "optB88-vdW": [2.55, 2.55, -8.2, -3.6, -0.4], "RPBE": [1.56, 1.56, 2.3, 5.0, 6.9], "log10_prefactor": 18.8}, {"step": "1/3 Al3Ti(s) → 1/3 Ti(s) + Al*", "times": "1/2", "reaction_energy_eV": {"rev-vdW-DF2": 0.56, "r²SCAN+rVV10": 0.66, "optB88-vdW": 0.54, "RPBE": 0.55}}, {"step": "Ti(s) → Ti*", "times": "1/6", "reaction_energy_eV": {"rev-vdW-DF2": 0.8, "r²SCAN+rVV10": 0.58, "optB88-vdW": 0.79, "RPBE": 0.67}}, {"step": "Al* + F* → AlF*", "times": "1/2", "values": "as above"}, {"step": "AlF* → AlF(g)", "times": "1/2", "values": "as above"}, {"step": "Ti* + F* → TiF*", "times": "1/6", "rev-vdW-DF2": [-0.85, 0.2, 10.8, 11.1, 11.4], "r²SCAN+rVV10": [-0.92, 0.25, 10.2, 10.7, 11.0], "optB88-vdW": [-0.81, 0.19, 10.8, 11.2, 11.4], "RPBE": [-1.05, 0.18, 11.0, 11.3, 11.5], "bonds_at_the_saddle": "Ti–F 3.08 Å", "log10_prefactor": 12.9}, {"step": "TiF* + F* → TiF2*", "times": "1/6", "rev-vdW-DF2": [-0.7, 0.38, 8.9, 9.6, 10.1], "r²SCAN+rVV10": [-0.54, 0.44, 8.2, 9.1, 9.6], "optB88-vdW": [-0.72, 0.36, 9.0, 9.7, 10.2], "RPBE": [-0.44, 0.32, 9.5, 10.1, 10.5], "bonds_at_the_saddle": "Ti–F 3.34 Å", "log10_prefactor": 12.9}, {"step": "TiF2* + F* → TiF3*", "times": "1/6", "rev-vdW-DF2": [-0.44, 0.22, 10.5, 10.9, 11.1], "r²SCAN+rVV10": [-0.63, 0.14, 11.3, 11.6, 11.7], "optB88-vdW": [-0.45, 0.21, 10.5, 10.9, 11.2], "RPBE": [-0.4, 0.18, 10.9, 11.2, 11.5], "bonds_at_the_saddle": "Ti–F 3.12 Å", "log10_prefactor": 12.8}]}, "by_thermodynamics": {"about": "Each reactant's most favourable overall reaction by itself or with the film, whatever its rate, among the calculated solids and this network's gases, by rev-vdW-DF2's free energy at 300 °C.", "TiF4": {"reaction": "10/3 Al3Ti(s) + TiF4(g) → 13/3 TiAl2(s) + 4/3 AlF3(s)", "electronic energy, and free energy at 200, 300 and 400 °C with each gas at 1 bar, in eV": {"rev-vdW-DF2": [-3.39, -2.2, -1.97, -1.75], "r²SCAN+rVV10": [-4.06, -2.87, -2.64, -2.42], "optB88-vdW": [-3.87, -2.68, -2.45, -2.23], "RPBE": [-1.82, -0.63, -0.4, -0.18]}, "agreement": "The functionals agree on the sign at 300 °C, where they differ by up to 2.24 eV, or 120% of its mean size."}, "Al(N(CH3)2)3": {"reaction": "12 Al3Ti(s) + [Al(N(CH3)2)3]2(g) → 6 AlN(s) + 12 TiC(s) + 32 Al(s) + 18 H2(g)", "electronic energy, and free energy at 200, 300 and 400 °C with each gas at 1 bar, in eV": {"rev-vdW-DF2": [-12.85, -26.69, -28.69, -30.73], "r²SCAN+rVV10": [-12.94, -26.78, -28.79, -30.83], "optB88-vdW": [-14.06, -27.9, -29.91, -31.94], "RPBE": [-6.8, -20.64, -22.64, -24.68]}, "agreement": "The functionals agree on the sign at 300 °C, where they differ by up to 7.27 eV, or 26% of its mean size."}, "H2": "none"}, "decomposition_in_the_gas": {"method": "Single points in Gaussian bases in our DFT code, on PBE0-D3(BJ) structures, for the single steps that a search with the learned potential OrbMol-v2 found likeliest. Saddles have transition-state theory's rates, and bonds that break without one a ceiling, from rejoining at every collision. The rates are for 10 Pa of the vapour in 100 Pa of N2, and are forward ones alone, so less is lost where the products rejoin. Surfaces, chains and routes of several steps aren't counted, and can be far faster. Against 5 measured rates of silanes' and aluminium alkyls' eliminations at high pressure, the rates were off by a mean factor of 18.1 in ωB97M-V, 19.8 in PBE0-D3(BJ) and 86.0 in r²SCAN-D4. As free-energy barriers, in ωB97M-V, 8 differences between them of over 0.2 eV (0.68 on average) were 29% off, and 100% had the right sign. So ωB97M-V missed our pass mark (tenfold, with differences under 50% off and 85% right in sign). No transition metal's rate was checked, nor the slowing at low pressure. These rates aren't in the simulation.", "TiF4": {"fastest_at_400_°C": "TiF4 → TiF3 + F", "log10 of a ceiling on the calculated channels' forward rate per second at 200, 300 and 400 °C": {"ωB97M-V": [-42.3, -32.2, -25.2], "PBE0-D3(BJ)": [-42.5, -32.3, -25.3], "r²SCAN-D4": [-46.8, -35.9, -28.3], "ωB97M(2)": [-43.5, -33.2, -26.0], "CCSD(T)": [-43.4, -33.1, -26.0]}}, "Al(N(CH3)2)3": {"fastest_at_400_°C": "Al(N(CH3)2)3 → AlH(N(CH3)2)2 + CH3NCH2", "doubts": ["These are the rates of the route through single Al(N(CH3)2)3 alone, and neither the vapour's rate nor a ceiling on it: at 300 °C it's mostly oligomers, which may decompose far faster by themselves.", "Some of these results are doubtful; see the notes after them."], "log10 of the calculated channels' forward rate per second at 200, 300 and 400 °C": {"ωB97M-V": [-10.5, -5.0, -1.2], "PBE0-D3(BJ)": [-9.6, -4.3, -0.5], "r²SCAN-D4": [-8.3, -3.2, 0.4], "ωB97M(2)": [-10.5, -5.0, -1.2], "CCSD(T)": [-10.8, -5.3, -1.4]}, "notes_on_the_results": {"doubts": ["The splitting of Al2(N(CH3)2)6 isn't counted as decomposition. In ωB97M-V, under 0.1% of the formula units in 10 Pa are single Al(N(CH3)2)3 at 100 °C, and 16.8% at 400 °C. The total lacks their reactions with each other, and the oligomers' own channels."]}}, "H2": {"fastest_at_400_°C": "H2 → 2 H", "log10 of a ceiling on the calculated channels' forward rate per second at 200, 300 and 400 °C": {"ωB97M-V": [-39.8, -31.6, -25.8], "PBE0-D3(BJ)": [-38.0, -30.1, -24.5], "r²SCAN-D4": [-39.4, -31.3, -25.6], "ωB97M(2)": [-39.8, -31.6, -25.8], "CCSD(T)": [-40.2, -31.9, -26.1]}}}}, "simulated_growth": {"about": "Simulated every 25 °C. Growth is the metal's atoms a nm² in the last cycle, and counts from 0.15. It's unlimited, as in chemical vapour deposition, if it's over 30 or if a dose of the precursor by itself still deposits over a quarter as much after 200 to 1,900 s of it, on the shared steps, which lack any traps or routes that this cycle's add. That deposit may then still be changing, by tenfold or more. What one reactant deposits otherwise is named at about that share, and etching is a net loss of the metal. Such rates assume an endless supply of gas. Self-limited growth needn't be saturated, since the cycle may clear the residues that stop a reactant by itself. A window is where growth is self-limited, the metal's share of the deposit is within 9 at.% of the film's, the precursor doesn't go on depositing with its residues, and no foreign solid is named. One is named only if it's favoured at the end of every dose (in unlimited growth, of the precursor's), among the elements and the incomplete set of compounds, nearly all binary, that were calculated. The face also has to hold over one atom a nm² of each of its foreign elements, even if only in whole ligands, so a solid may be favoured within a window too. Of several, the one that gains most for each of its atoms is named, though another may be more stable. All four functionals put every checked deposition from a halide, a carbonyl or RuO4 too far uphill, by about half of its enthalpy's mean size, so a lack of growth, or etching, may be false even where they agree.", "doubt": "AlF or AlF3 or TiF3 leaves as fast as its vapour pressure in the model allows at 275 to 325 and 375 to 425 °C in rev-vdW-DF2; 375 to 575 °C in r²SCAN+rVV10; 275 to 425 °C in optB88-vdW; 150 °C in RPBE. That rate is an upper bound, and the pressure can be several powers of ten off, so any etching, onset or end of growth there is unsure. In rev-vdW-DF2 at 400 °C a dose converts or removes nearly all of the main solid in the one layer within reach, so with a deeper reach it might go on. Near or below the simulated amounts of C* and N*, DFT's layers rebuild the face or react, so their saturation is unsure, and a real face may go on reacting.", "rev-vdW-DF2": {"outcomes": {"50 to 125 °C": "no growth of Al3Ti, with solid TiC favoured", "150 to 175 °C": "no growth of Al3Ti, with solid TiN favoured", "200 °C": "no growth of Al3Ti, with solid AlN favoured", "225 °C": "no growth of Al3Ti, with solid TiC favoured", "250 to 325 °C": "no growth of Al3Ti, with solid TiN favoured", "350 to 375 °C": "etching, with solid TiN favoured", "400 °C": "etching, with solid TiN favoured; a dose converts or removes nearly all of the main solid within reach, so the amounts may depend on that assumed depth", "425 to 600 °C": "etching; a dose converts or removes nearly all of the main solid within reach, so the amounts may depend on that assumed depth; the co-reactant by itself, from the clean face, goes on depositing its own metal", "625 to 650 °C": "the cycles deposit an excess of the co-reactant's metal; a dose converts or removes nearly all of the main solid within reach, so the amounts may depend on that assumed depth; the co-reactant by itself, from the clean face, goes on depositing its own metal"}, "°C": [100, 150, 200, 250, 300, 350, 400], "Ti in a cycle": [0, 0, 0, 0.007, -0.026, -0.28, -1.9], "Al in a cycle": [-0.0056, 0, 0, -0.025, -0.088, -0.84, -5.7], "Ti from the precursor alone": [0, 0, 0, 0, -0.12, "etches all within reach", "etches all within reach"], "atoms from Al(N(CH3)2)3 alone, in one dose after a long exposure of the clean face": [0, 0, 0, 0.038, 0, 0.0061, 0.11], "still_changing_in_the_last_cycle": "225 °C", "earlier_cycles_that_did_grow_where_the_last_doesn't,_if_ten_or_more": {"150 °C": 35, "200 °C": 11, "225 °C": 22, "250 °C": 24, "275 °C": 26, "300 °C": 21, "325 °C": 14}, "at_325_°C_where_the_cycles_give_no_growth": {"left_on_each_nm2": {"N*": 13, "C*": 3.4, "F*": 0.2, "C2*": 0.053}}}, "r²SCAN+rVV10": {"outcomes": {"50 to 75 °C": "no growth of Al3Ti, with solid AlF3 favoured", "100 to 175 °C": "no growth of Al3Ti, with solid TiC favoured", "200 to 225 °C": "no growth of Al3Ti, with solid TiN favoured", "250 °C": "no growth of Al3Ti, with solid AlN favoured; the co-reactant by itself, from the clean face, goes on depositing its own metal", "275 °C": "no growth of Al3Ti, with solid TiN favoured; the co-reactant by itself, from the clean face, goes on depositing its own metal", "300 to 400 °C": "no growth of Al3Ti, with solid TiN favoured", "425 to 450 °C": "etching, with solid TiN favoured", "475 °C": "etching, with solid TiN favoured; the co-reactant by itself, from the clean face, goes on depositing its own metal", "500 to 525 °C": "etching, with solid TiN favoured; a dose converts or removes nearly all of the main solid within reach, so the amounts may depend on that assumed depth; the co-reactant by itself, from the clean face, goes on depositing its own metal", "550 to 650 °C": "etching; a dose converts or removes nearly all of the main solid within reach, so the amounts may depend on that assumed depth; the co-reactant by itself, from the clean face, goes on depositing its own metal"}, "°C": [100, 150, 200, 250, 300, 350, 400], "Ti in a cycle": [0, 0.012, 0, 0, 0, 0, -0.042], "Al in a cycle": [0, -0.015, 0, 0, -0.0072, 0, -0.13], "Ti from the precursor alone": [0, 0, 0, 0, -0.13, 0, 0], "atoms from Al(N(CH3)2)3 alone, in one dose after a long exposure of the clean face": [0, 0, 0.007, 0.23, 0, 0, 0], "earlier_cycles_that_did_grow_where_the_last_doesn't,_if_ten_or_more": {"200 °C": 21, "325 °C": 14}, "at_400_°C_where_the_cycles_give_no_growth": {"left_on_each_nm2": {"N*": 13, "F*": 1.6, "TiF4*": 0.55}}}, "optB88-vdW": {"outcomes": {"50 °C": "no growth of Al3Ti, with solid AlF3 favoured", "75 to 225 °C": "no growth of Al3Ti, with solid TiC favoured", "250 °C": "self-limited growth, with solid TiC favoured", "275 to 350 °C": "no growth of Al3Ti, with solid TiC favoured", "375 to 400 °C": "etching, with solid TiC favoured", "425 °C": "etching, with solid C favoured; a dose converts or removes nearly all of the main solid within reach, so the amounts may depend on that assumed depth", "450 to 525 °C": "etching; a dose converts or removes nearly all of the main solid within reach, so the amounts may depend on that assumed depth", "550 to 625 °C": "etching; a dose converts or removes nearly all of the main solid within reach, so the amounts may depend on that assumed depth; the co-reactant by itself, from the clean face, goes on depositing its own metal", "650 °C": "etching, with solid C favoured; a dose converts or removes nearly all of the main solid within reach, so the amounts may depend on that assumed depth; the co-reactant by itself, from the clean face, goes on depositing its own metal"}, "°C": [100, 150, 200, 250, 300, 350, 400], "Ti in a cycle": [0, 0.038, 0.052, 0.2, 0, -0.057, -1.5], "Al in a cycle": [-0.0051, 0, 0.068, 0.43, -0.012, -0.18, -4.4], "Ti from the precursor alone": [0, 0, 0, 0.0051, -0.073, "etches all within reach", "etches all within reach"], "still_changing_in_the_last_cycle": "200 to 300 °C", "earlier_cycles_that_did_grow_where_the_last_doesn't,_if_ten_or_more": {"275 °C": 92, "300 °C": 51, "325 °C": 45, "350 °C": 28}, "at_225_°C_where_the_cycles_give_no_growth": {"left_on_each_nm2": {"C*": 12, "N*": 9.6, "Al(N(CH3)2)2*": 0.5}, "most_limiting_step": "None was confirmed. Making N(CH3)2* → CH3NCH2* + H* ten times faster both ways raises the growth a few cycles later from 0.09 to 0.14, the most of 17 tried that pile up no residue, but that gain fades. Over the last 20 of 200 more cycles the mean growth is 0.0042 with that haste, and 0.0025 without. No other step was followed so long."}}, "RPBE": {"outcomes": {"50 to 175 °C": "no growth of Al3Ti, with solid TiC favoured", "200 to 250 °C": "no growth of Al3Ti", "275 to 300 °C": "etching", "325 to 350 °C": "etching; a dose converts or removes nearly all of the main solid within reach, so the amounts may depend on that assumed depth", "375 to 450 °C": "etching; a dose converts or removes nearly all of the main solid within reach, so the amounts may depend on that assumed depth; the co-reactant by itself, from the clean face, goes on depositing its own metal", "475 to 575 °C": "the cycles deposit an excess of the co-reactant's metal; a dose converts or removes nearly all of the main solid within reach, so the amounts may depend on that assumed depth; the co-reactant by itself, from the clean face, goes on depositing its own metal", "600 °C": "no growth of Al3Ti; a dose converts or removes nearly all of the main solid within reach, so the amounts may depend on that assumed depth; the co-reactant by itself, from the clean face, goes on depositing its own metal", "625 to 650 °C": "etching; a dose converts or removes nearly all of the main solid within reach, so the amounts may depend on that assumed depth; the co-reactant by itself, from the clean face, goes on depositing its own metal"}, "°C": [100, 150, 200, 250, 300, 350, 400], "Ti in a cycle": [0.014, 0, 0, -0.14, -0.43, -3.8, -3.7], "Al in a cycle": [-0.044, -0.0059, -0.054, -0.41, -1.3, -11, -11], "Ti from the precursor alone": [0, 0, -0.038, "etches all within reach", "etches all within reach", "etches all within reach", "etches all within reach"], "atoms from Al(N(CH3)2)3 alone, in one dose after a long exposure of the clean face": [0, 0, 0, 0, 0, 0, 2.0], "still_changing_in_the_last_cycle": "125 °C", "where_the_film_loses_almost_only_Al,_which_can't_last": "200 °C", "earlier_cycles_that_did_grow_where_the_last_doesn't,_if_ten_or_more": {"150 °C": 11}, "at_250_°C_where_the_cycles_give_no_growth": {"left_on_each_nm2": {"N*": 0.082}, "most_limiting_step": "N(CH3)2* → CH3NCH2* + H*, in the dose and purge of Al(N(CH3)2)3. Its barrier on the bare face is 1.48 eV. Made ten times faster both ways, it raises the growth a few cycles later from -0.14 to 0.23, the most of 11 tried that pile up no residue. Over the last 20 of 200 more cycles the mean growth is 0.26 with that haste, and -0.14 without."}}, "rev-vdW-DF2, if every adsorbate crowds every other": {"50 to 100 °C": "no growth of Al3Ti, with solid AlF3 favoured", "125 °C": "no growth of Al3Ti", "150 to 175 °C": "no growth of Al3Ti, with solid TiN favoured", "200 to 300 °C": "no growth of Al3Ti, with solid TiC favoured", "325 to 425 °C": "no growth of Al3Ti, with solid TiN favoured", "450 to 650 °C": "etching; a dose converts or removes nearly all of the main solid within reach, so the amounts may depend on that assumed depth; the co-reactant by itself, from the clean face, goes on depositing its own metal"}, "rev-vdW-DF2, if a metal atom can join or leave the film with one halogen, as at a kink": {"50 to 125 °C": "no growth of Al3Ti, with solid TiC favoured", "150 to 325 °C": "no growth of Al3Ti, with solid TiN favoured", "350 to 375 °C": "etching, with solid TiN favoured", "400 °C": "etching, with solid TiN favoured; a dose converts or removes nearly all of the main solid within reach, so the amounts may depend on that assumed depth", "425 to 600 °C": "etching; a dose converts or removes nearly all of the main solid within reach, so the amounts may depend on that assumed depth; the co-reactant by itself, from the clean face, goes on depositing its own metal", "625 to 650 °C": "the cycles deposit an excess of the co-reactant's metal; a dose converts or removes nearly all of the main solid within reach, so the amounts may depend on that assumed depth; the co-reactant by itself, from the clean face, goes on depositing its own metal"}}, "one_simulated_cycle": {"about": "Cycle 100 of rev-vdW-DF2's simulation at 400 °C, on each nm². Only the largest amounts are given.", "doses": [{"dose": "TiF4", "gases_given_off_less_taken_up": {"TiF3(g)": 14, "TiF4(g)": -12, "AlF(g)": 5.5, "AlF3(g)": 0.17}, "left_after_its_purge": {"N*": 13, "C*": 1.4}, "change_in_solids": {"Al3Ti(s)": -1.9, "TiAl2(s)": 0.021}}, {"dose": "Al(N(CH3)2)3", "gases_given_off_less_taken_up": {"AlF(g)": 0.032, "H2(g)": 0.023, "Al(N(CH3)2)3(g)": -0.0075, "Al(N(CH3)2)2F(g)": 0.0072}, "left_after_its_purge": {"N*": 13, "C*": 1.5}, "change_in_solids": {}}, {"dose": "H2", "gases_given_off_less_taken_up": {"H2(g)": -0.012, "HCN(g)": 0.0076, "C2H2(g)": 0.0065}, "left_after_its_purge": {"N*": 13, "C*": 1.4}, "change_in_solids": {}}]}, "simulated_window_up_to_400_°C": {"rev-vdW-DF2": "none", "r²SCAN+rVV10": "none", "optB88-vdW": "none", "RPBE": "none", "agreement": "No functional has one.", "rev-vdW-DF2, if every adsorbate crowds every other": "none", "rev-vdW-DF2, if a metal atom can join or leave the film with one halogen, as at a kink": "none", "self-limited growth, without the window's other conditions": {"rev-vdW-DF2": "none", "r²SCAN+rVV10": "none", "optB88-vdW": "250 °C", "RPBE": "none"}}}